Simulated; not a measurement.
{"formula": "La2CuGa7", "space_group": "P4mm", "property": "optical response and colour of a metal", "method": {"name": "r²SCAN", "program": "dft", "known_error": "In our tests on 21 metals, its reflectance near 633 nm missed the measured one by 4 percentage points in the median, but by 19 to 28 in copper, TiN and AuAl₂, and in an earlier test by 38 in VN."}, "notes": ["The spectrum is that of independent particles, without local fields or spin–orbit coupling. The free electrons' damping isn't calculated, but taken as 0.1 eV. The transitions between bands are smeared by 0.1 eV, and their lifetimes, which would smooth peaks and dips, are left out.", "A reflectance is a flat surface's at normal incidence, and the colour is that of its mirror reflection in daylight. They and ε are means over polarisations. The film is free-standing and has that mean ε, and the sunlight is AM1.5G. The sphere is far smaller than the wavelength, and a value for a range is a mean over photon energy.", "r²SCAN misplaces the f levels of La, so the transitions from or to them are unreliable.", "The lowest plasmon is taken as the first energy at which ε₁ rises through zero with an ε₂ under 2, or under 5 if that zero is sharp. The strongest peak of energy loss can lie far higher. Over 8 eV ε₁ often grazes zero, so the plasmon can be many eV wide, and another zero could have counted. Its energy hasn't been tested against measurement."], "values": {"unscreened_plasma_energy_of_free_electrons_eV": 3.49, "least_unscreened_plasma_energy_over_polarisations_eV": 2.38, "polarisation_of_plasmon_and_onset": "across c", "lowest_plasmon_eV": 13.83, "interband_onset_eV": null, "reflectance_percent": {"450 nm": 60, "550 nm": 61, "633 nm": 62, "650 nm": 61}, "permittivity_at_633_nm": {"ε1": -3.7, "ε2": 29}, "interband_ε2": {"0.5 eV": 77, "0.75 eV": 59, "1 eV": 46, "1.25 eV": 37, "1.5 eV": 32, "2 eV": 28, "3 eV": 18, "5 eV": 7.4}, "plasmonic_quality_−ε1/ε2_at_633_nm": 0.13, "colour_CIELAB": {"L*": 82, "a*": 0, "b*": 1, "C*": 1}, "sunlight_absorbed_by_an_opaque_piece_percent": 36, "daylight_through_a_10_nm_film_percent": 17, "width_of_hyperbolic_range_eV": 0.0, "absorption_of_a_small_sphere_in_water_um2_per_um3": {"400 to 700 nm": 11, "700 to 1350 nm": 4.0}, "mean_interband_ε2_from_800_to_2500_nm": 47}, "structure": {"cell": {"a": 4.359, "c": 10.37}, "sites": [["La", "1a", 0, 0, 0], ["La", "1b", 0.5, 0.5, 0.4919], ["Cu", "1a", 0, 0, 0.3653], ["Ga", "1a", 0, 0, 0.5972], ["Ga", "1b", 0.5, 0.5, 0.113], ["Ga", "1b", 0.5, 0.5, 0.8746], ["Ga", "2c", 0.5, 0, 0.2525], ["Ga", "2c", 0.5, 0, 0.7409]], "relaxed_in": "r²SCAN", "starting_structure": "a guess, made by putting other elements into another crystal's structure, and relaxing or resizing it with learned potentials"}, "ground_state": {"method": "r²SCAN", "program": "dft", "energy_above_hull_meV_per_atom": 0, "magnetic_order": "none"}, "notes_on_the_results": {"notes": ["The free electrons' plasma energy is 3.49 eV (3.9 across c and 2.4 along c). The plasmon is given for light polarised across c, where the crystal conducts best. With the transitions between bands, the lowest plasmon lies at 13.83 eV, where that polarisation's ε₁ rises through zero and ε₂, with the free electrons' part, is 0.23.", "For light polarised across c, the ε₂ of the transitions between bands is already over 1 at 0.3 eV, the lowest energy that is looked at, so no onset is given. A clear window, in which it stays under 1 just above the plasmon, is looked for only where the plasmon lies under 5 eV.", "At 633 nm, depending on the polarisation, it reflects 63% across c and 59% along c, a contrast of 3 points by the unrounded values.", "The absorption of a small sphere of it in water has no strong, clear peak between 0.5 and 5 eV, but rises to 68 μm² per μm³ by 5 eV. The sphere's plasmon needs ε₁ near −3.5 and a small ε₂.", "From 0.3 eV, the lowest energy that is looked at, to 1.14 eV, ε₁ is negative for one polarisation and positive for another, and that is the widest of several such stretches. But to count as hyperbolic it has to be larger in size than ε₂ in both, and no such range is 0.05 eV wide. Within that stretch it comes nearest at 0.68 eV, where ε is −32 + 65i across c and 12 + 64i along c."]}, "run_times": {"this_property": ["r²SCAN single point with independent-particle optics (10 atoms, 294 k-points, 81 empty bands, k·p interpolation between the k-points): 45 min on 4 vCPUs (AMD EPYC)."]}}